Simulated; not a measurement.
{"formula": "Ta2VO6", "space_group": "P-31m", "property": "effective masses", "method": {"name": "r²SCAN+U without spin–orbit coupling or phonons, as the bare bands' conductivity masses, averaged over each edge's carriers at 300 K", "program": "The DFT code and BoltzTraP2 26.3.1"}, "notes": ["A carrier's mass is the harmonic mean over directions.", "The distance to the next band is the least at one k-point, among the states within 0.1 eV of the edge.", "The moments are held in their order, which a real crystal may have lost at 300 K. Another order, even of nearly the same energy, can halve or double a heavy mass.", "Values are capped at 50 mₑ. A heavier mass is only rough, and the interpolation's noise can make it far too light.", "These masses can depend strongly on the U, and with the same U two codes differed by a quarter in one of our tests. Real carriers in such a crystal may hop as small polarons, which are left out.", "The remaining notes are on the crystal's structure and ground state.", "In our tests on oxides, the gap in r²SCAN with a U missed measured ones by 0.5 eV on average, and was about as often too wide as too narrow.", "r²SCAN+U can choose the wrong magnetic order, or give one to a crystal that really has none."], "caution": "Some of these results are doubtful; see the notes after them.", "structure": {"cell": {"a": 5.214, "c": 4.507}, "sites": [["Ta", "2c", "1/3", "2/3", 0], ["V", "1b", 0, 0, 0.5], ["O", "6k", 0.3531, 0, 0.2332]], "relaxed_in": "r²SCAN+U (U = 1 eV on V)", "starting_structure": "a calculated one from the Alexandria database"}, "values": {"electron_mass_mₑ": 4.0, "electron_masses_by_direction_mₑ": {"in the ab plane": 3.5, "along c": 5.6}, "electron_density_of_states_mass_mₑ": 17, "effective_density_of_conduction_states_at_300_K_per_cm3": 1.7e+21, "distance_to_the_next_conduction_band_of_its_spin_eV": 0.0, "hole_mass_mₑ": "over 50", "hole_masses_by_direction_mₑ": {"in the ab plane": "over 50", "along c": "over 50"}, "hole_density_of_states_mass_mₑ": 41, "effective_density_of_valence_states_at_300_K_per_cm3": 6.6e+21, "distance_to_the_next_valence_band_of_its_spin_eV": 0.0}, "ground_state": {"method": "r²SCAN+U", "program": "dft", "energy_above_hull_meV_per_atom": 88, "magnetic_order": "antiferromagnetic"}, "notes_on_the_results": {"notes": ["Holes: 55 mₑ in the ab plane and 540 along c, with a harmonic mean of 79. Their density-of-states mass, with all bands and valleys, is 40.9 mₑ. At the edge's own wavevector, the next band of its spin lies 0.06 eV lower. Among the states within 0.1 eV of the edge, that vertical distance falls to zero.", "The magnetic cell is twice as large as the crystal's primitive cell. That folds the bands, so the next band can be the same one, brought from another wavevector.", "The remaining notes are on the crystal's structure and ground state.", "The crystal lies 88 meV per atom above another structure of this formula, a measured one (COD 1001151) in space group P4_2/mnm."], "on_the_method": {"known_error": "We have no test on magnets or on bands as narrow as its electrons' and holes', whose masses depend strongly on the functional and the U, and whose real carriers often hop as small polarons."}}, "run_times": {"this_property": ["r²SCAN+U single point with band energies, 6 runs (18 atoms, 196 k-points, spin-polarised): from 10 s (bands at 1 k-point) to 73 s (bands at 320 k-points) on 16 vCPUs (AMD EPYC), summing to 3.2 min.", "BoltzTraP2, band interpolation and Boltzmann transport (18 atoms, 16 bands, 521 irreducible k-points): 11 s on 4 vCPUs (Intel Xeon).", "Together these used 53 vCPU-minutes."]}}